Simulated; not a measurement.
{"formula": "Tl2TcBr4Cl2", "space_group": "C2/m", "property": "magnetocrystalline anisotropy and orbital moments", "method": {"name": "r²SCAN with spin–orbit coupling, in the projected form, by second variation", "program": "dft", "known_error": "On insulators with first-row d³ or high-spin d⁵ ions in our tests, it missed the measured anisotropy by up to 0.35 meV per magnetic atom. On eight of those in the DFT code, second variation missed by up to 0.13 meV, which was half of that crystal's measured value, and gave the wrong sign for one with a tiny anisotropy. r²SCAN has no unique form for spins that can tilt. On 60 random magnets with small cells, in the DFT code but with older PAW data and coarser k-meshes, the spin–orbit part in its multicollinear form, which we trust less, differed from the projected form's by a median of 21%, and had the other sign for 6. In the projected form, second variation came within 10% of self-consistent runs for 56 of the 58 of those that had both."}, "notes": ["With so heavy an element, second variation can be a third off a self-consistent result.", "With 4d and 5d ions we have set three insulators against measurements, whose sizes are uncertain by a factor of two or three. For SrRu₂O₆ and NaOsO₃ r²SCAN gave the measured easy axis, but a smaller size, by up to about five times, or fifteen with canting left out. For (NH₄)₂ReF₆, with rubidium standing in for its ammonium, it gave about twice the size that a powder's susceptibility suggests, and the other sign.", "The anisotropy is for 0 K, and includes the dipolar energy. We haven't tested the orbital moments against measurements.", "The remaining notes are on the crystal's structure and ground state.", "Without a U, the gap in r²SCAN+rVV10 of a compound with moments on an open d shell can be several times too narrow.", "r²SCAN+rVV10 can choose the wrong magnetic order, or give one to a crystal that really has none."], "structure": {"cell": {"a": 12.011, "b": 7.23, "c": 7.369, "beta": 127.24}, "sites": [["Tl", "4i", 0.2486, 0, 0.7276], ["Tc", "2a", 0, 0, 0], ["Br", "8j", 0.0231, 0.2449, 0.7823], ["Cl", "4i", 0.2435, 0, 0.2811]], "relaxed_in": "r²SCAN+rVV10", "starting_structure": "a calculated one from the Alexandria database"}, "values": {"anisotropy_constant_MJ_per_m3": 0.61, "anisotropy_energy_meV_per_magnetic_atom": 0.97, "easy_axis": "[0.86 0 1]", "hard_axis": "[−0.11 0 1]", "direction_is_clear_of_the_known_error": true, "orbital_moments_μB": {"spins along [0.86 0 1]": {"Tc": 0.038, "Br": 0.002, "Cl": -0.001}, "spins along b": {"Tc": 0.0, "Br": 0.002, "Cl": 0.005}}}, "ground_state": {"method": "r²SCAN+rVV10", "program": "dft", "energy_above_hull_meV_per_atom": 0, "magnetic_order": "antiferromagnetic"}, "notes_on_the_results": {"notes": ["In the calculated order, spins are opposed in all of the Tc–Tc pairs at 7.01 Å and in all at 7.06 Å. The real crystal's pattern can be another.", "Spin–orbit coupling is added to the collinear state by second variation. In r²SCAN the spin moments within atomic spheres are Tc ±2.03, Cl ±0.06 μB. Without spin–orbit coupling, and on a rough k-mesh, the gap is about 1.7 eV.", "The easiest direction is [0.86 0 1]. Spins along b cost 0.97 meV per magnetic atom more, and along [−0.11 0 1], the hardest, 1.06. The barrier between the first two is K = 0.61 MJ/m³.", "In meV per magnetic atom, the energy along b less that along [0.86 0 1] is made of +0.97 from spin–orbit coupling in second variation and +0.00 from the dipolar fields between the atoms (without a sample's shape). Half the change in each element's spin–orbit energy is Tl −0.05, Tc +0.19, Br +0.96, Cl −0.19. That splits what two elements cause together equally between them, and would add up to the first part if second order were exact.", "Orbital moments are means over a site's atoms, projected on orthogonalised (Löwdin) atomic orbitals, in second variation, and positive where parallel to the atom's spin.", "The dipolar part is summed over the spin density of the run without spin–orbit coupling. It leaves out each atom's field on itself, taking an atom to be all the points that lie nearest to it.", "In its projected form, r²SCAN sees the spin density only along the direction that is being tested, so a tilt of the spins away from that direction has no exchange field.", "The finest k-mesh has 192 points, with a smearing of 0.05 eV. The directions are compared by their free energies at that smearing. The PAW data and the cutoff, of 528 eV, are the defaults of the DFT code."]}, "run_times": {"this_property": ["r²SCAN single point (18 atoms, 24 k-points, spin-polarised): 16 s on 4 vCPUs (Intel Xeon).", "NumPy and SciPy, dipolar sum over the spin density: 15 s on 4 vCPUs (Intel Xeon).", "r²SCAN single point with force-theorem magnetic anisotropy, continued from the converged state, 2 runs (18 atoms, 24 k-points, spin-polarised): 78 s and 3.5 min (192-point k-mesh for the non-self-consistent bands) on 4 vCPUs (Intel Xeon).", "Together these used 21 vCPU-minutes."]}}